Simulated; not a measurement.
{"formula": "Ni3CdN", "space_group": "Pm-3m", "property": "electric field gradients and quadrupole couplings", "method": {"name": "r²SCAN", "program": "our DFT code", "known_error": "In our tests on 74 crystals, 83 quadrupole couplings of various elements lay typically 10% from the measured ones, and within 25% four times in five, though small ones can be far off."}, "notes": ["The gradients are for atoms at rest. Vzz is the tensor's principal value of largest size. A coupling is the size of eQVzz/h, for the isotope's tabulated quadrupole moment Q (Stone, IAEA, INDC(NDS)-0833, 2021).", "The gradient at Ni is less sure than the known error says. In our repeats of gradients over 0.3 × 10²¹ V/m² that passed our other checks, our DFT code's and VASP's sizes differed by over a quarter at 17 of 48 sites of Ni and 12 of 44 of Ir, against 4% of all others."], "values": {"sites": {"Ni": {"Vzz_1e21_V_per_m2": 4.47, "asymmetry": 0.0, "Vzz_axis": "along ⟨100⟩ (towards a neighbouring N)", "isotope": "61Ni", "quadrupole_coupling_size_MHz": 17.5, "highest_NQR_line_MHz": 8.76}, "Cd": {"Vzz_1e21_V_per_m2": 0.0}, "N": {"Vzz_1e21_V_per_m2": 0.0}}}, "structure": {"cell": {"a": 3.817}, "sites": [["Ni", "3c", 0, 0.5, 0.5], ["Cd", "1a", 0, 0, 0], ["N", "1b", 0.5, 0.5, 0.5]], "relaxed_in": "r²SCAN", "starting_structure": "a measured one from the Crystallography Open Database"}, "ground_state": {"method": "r²SCAN", "program": "our DFT code", "energy_above_hull_meV_per_atom": 0, "magnetic_order": "none"}, "notes_on_the_results": {"notes": ["Among the atoms of Ni, Vzz lies along 3 different directions.", "By Löwdin's projections, Ni's d orbitals hold 8.89 electrons, and dxy + dx²−y² − (dxz + dyz)/2 − dz² is +0.50, with z along the axis of Vzz. These counts move charge from anions to cations, so they compare only between sites with like neighbours, and to about 0.03 electron. A positive imbalance makes Vzz more positive, but uneven p orbitals, which aren't counted, often outweigh it."]}, "run_times": {"this_property": ["Our DFT code, r²SCAN single point with electric field gradients, 2 runs (5 atoms): 9 s (3,456 k-points) and 13 s (6,750 k-points) on 4 vCPUs (AMD EPYC).", "Our DFT code, r²SCAN single point (5 atoms, 1,458 k-points): 5 s on 4 vCPUs (AMD EPYC).", "Together these used 1.8 vCPU-minutes."]}}